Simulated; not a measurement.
{"formula": "CaAl2O(BO3)2", "space_group": "R-3c", "property": "point defect", "of": {"defect": "interstitial H"}, "method": {"name": "r²SCAN supercell at one k-point, searched from several starting structures in PBEsol, corrected for its size, and set against HSE06's band edges", "program": "VASP 6.6.1, with our DFT code for the band edges and the permittivity, and pydefect 0.10.1 for the correction", "known_error": "Hydrogen's levels were 0.07 eV from measured ones on average in eight semiconductors, though in wide gaps it came out deep where a shallow state is also seen; formation energies were 0.5 eV off for Schottky and Frenkel pairs, nearly all in halides, and a like calculation of neutral oxygen vacancies was 0.8 eV off."}, "notes": ["Charges from +1 to −1 were calculated, in a supercell of 96 atoms whose images lie 9.6 Å apart. There, at one mean-value k-point, away from Γ, VASP relaxed eleven defect structures with PBEsol, and then, with r²SCAN, the best at each charge that the defect held. A relaxation stops, often at its first step in the second functional, once it is predicted to gain under 4 meV more in the first or 8 meV in the second, and that gain is counted. One that runs out of steps may have up to 50 meV left. The size correction (after Kumagai and Oba) uses a static permittivity of 4.1 to 6.3 by axis.", "Only its likeliest places were calculated, so a lower one may have been missed. Only the nearest neighbours are listed, so longer bonds may be left out. HSE06 often makes so wide a gap too narrow, by a few tenths of an eV or, in the widest, by over 2 eV, so levels may lie further from one edge or both than is given, and one just inside the true gap may be missed. The edges' error also passes into the formation energies of charged states, and of those with a shallow or localised carrier.", "The remaining notes are on the crystal's structure and ground state.", "The gap in r²SCAN is typically 20 to 30% too narrow, by our tests."], "values": {"host_band_gap_eV": 6.59, "stable_charges": [1, -1], "transition_levels": [{"charges": "+1/-1", "above_valence_band_eV": 4.02, "below_conduction_band_eV": 2.56}], "formation_energy_with_fermi_level_at_valence_band_top_eV": {"+1": -2.34, "-1": 5.71}, "formation_energy_with_fermi_level_in_mid_gap_eV": 0.95, "growth_for_these_energies": {"favours_the_defect": "most", "chemical_potentials_from_elements_at_0_K_eV": {"H": -0.71}, "in_equilibrium_with": ["H₂ gas at 1000 K and 1 bar"]}}, "structure": {"cell": {"a": 4.821, "c": 46.675}, "sites": [["Ca", "6b", 0, 0, 0], ["Al", "12c", 0, 0, 0.2141], ["B", "12c", 0, 0, 0.1343], ["O", "6a", 0, 0, 0.25], ["O", "36f", 0.0316, 0.4032, 0.0314]], "relaxed_in": "r²SCAN", "starting_structure": "a calculated one from the Materials Project"}, "ground_state": {"method": "r²SCAN", "program": "our DFT code", "energy_above_hull_meV_per_atom": 20, "magnetic_order": "none"}, "notes_on_the_results": {"notes": ["Aligned by the mean electrostatic potential, HSE06's valence-band top lies 0.81 eV below r²SCAN's, and its conduction-band bottom 0.31 eV above r²SCAN's, whose gap is 5.47 eV with the supercell's settings. Unless it is said below, a deep level stays put while those edges move, so its depth changes by that edge's shift.", "The level (+1/−1) takes more than one electron at once (negative U), and there the charge 0 lies 1.39 eV higher.", "At a charge of +1, it has 1 O at 0.98 Å. At a charge of −1, it has 1 B at 1.23 Å.", "With the Fermi level at the valence-band top, the formation energy is 3.08 eV at a charge of 0. By these runs that charge is never stable.", "H₂ is taken as no richer than at 1000 K and 1 bar, and all else is at 0 K. Steam and hydrogen's other gaseous compounds are counted only as solids at 0 K, so in a crystal that hydrogen reduces easily the true formation energy is higher. With the Fermi level less than 2.34 eV above the valence-band top, or less than 0.88 eV below the conduction-band bottom, its energy is below zero, so it would form until it had pushed the Fermi level back."]}, "run_times": {"this_property": ["Our DFT code, r²SCAN single point (24 atoms, 49 k-points): 8 s on 4 vCPUs (Intel Xeon 6975P-C).", "Our DFT code, HSE06 single point (24 atoms, 16 k-points): 17 s on 16 vCPUs (AMD EPYC).", "Our DFT code, r²SCAN single point with band energies (24 atoms, 100 k-points, bands at 4 k-points): 10 s on 4 vCPUs (AMD EPYC).", "Our DFT code, r²SCAN DFPT Γ-point phonons, permittivity and Born charges with their ground state (24 atoms, 49 k-points, further k-points of its own for the field's response): 34 s on 16 vCPUs (AMD EPYC).", "pydefect, finite-size charge corrections, 11 runs: 2 to 3 s each on 4 vCPUs, summing to 30 s.", "Its runs, timed or not, include those on the perfect crystal, and any on an element, but not those behind its hull of competing phases."]}}